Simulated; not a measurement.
{"formula": "Cs2MgS2", "space_group": "Ibam", "property": "Bader charges", "method": {"name": "r²SCAN+rVV10, with Bader's analysis of the density", "program": "our DFT code", "known_error": "In our tests on over 100 crystals, our DFT code's and VASP's mean charges of an element differed by 0.01 e in the median, and by about 0.3 e at most, in perchlorates, where our DFT code's match a calculation with all the electrons."}, "notes": ["A Bader charge is not an oxidation state: in a salt it's usually smaller, and in an alloy it also counts how the atoms share the space.", "Our own script averages the atoms' charges, and gives any maximum of the density on a bond between two like atoms of a non-metal or metalloid to those atoms.", "The remaining notes are on the crystal's structure and ground state.", "The gap in r²SCAN+rVV10 is typically 20 to 30% too narrow, by our tests."], "values": {"mean_charges_e": {"Cs": 0.78, "Mg": 1.66, "S": -1.61}, "mean_basin_volumes_Å3": {"Cs": 38.8, "Mg": 6.1, "S": 40.0}}, "structure": {"cell": {"a": 7.344, "b": 13.801, "c": 6.482}, "sites": [["Cs", "8j", 0.1548, 0.3489, 0], ["Mg", "4a", 0, 0, 0.25], ["S", "8j", 0.1788, 0.0956, 0]], "relaxed_in": "r²SCAN+rVV10", "starting_structure": "a calculated one, made by putting other elements into a structure from the Materials Project or the Crystallography Open Database and relaxing it with the learned potential PET-OMat"}, "ground_state": {"method": "r²SCAN+rVV10", "program": "our DFT code", "energy_above_hull_meV_per_atom": 0, "magnetic_order": "none"}, "run_times": {"this_property": ["Our DFT code, r²SCAN+rVV10 single point with Bader charges (10 atoms, 135 k-points): 28 s on 4 vCPUs (Intel Xeon)."]}}